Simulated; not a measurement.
{"formula": "PtBe5", "space_group": "F-43m", "property": "refractive index and optical absorption", "method": {"name": "r²SCAN by independent particles, moved to HSE06's gap, without excitons, local fields, phonons or spin–orbit coupling", "program": "dft", "known_error": "In our tests on 54 crystals with direct gaps over 1.2 eV, it missed the refractive index measured below the gap by 3% on average, while Abbe numbers were about a quarter too high, and absorption near the edge was often only half the measured."}, "notes": ["The onsets share the error of HSE06's gap. In our tests on nine compounds of Pd, Pt or Ir without moments, none an oxide, fluoride or chloride, HSE06 missed the measured gap by 0.3 eV on average, either way.", "The remaining notes are on the crystal's structure and ground state.", "In an intermetallic compound, boride, carbide or silicide of a transition metal, the gap in r²SCAN can be too wide as well as too narrow."], "caution": "Some of these results are doubtful; see the notes after them.", "structure": {"cell": {"a": 5.961}, "sites": [["Pt", "4a", 0, 0, 0], ["Be", "4c", 0.25, 0.25, 0.25], ["Be", "16e", 0.6245, 0.6245, 0.6245]], "relaxed_in": "r²SCAN", "starting_structure": "a calculated one from the Materials Project"}, "values": {"refractive_index_at_long_wavelengths": 4.33, "electronic_permittivity": 18.7, "refractive_index_at_589_nm": 5.21, "abbe_number": null, "onset_of_direct_absorption_at_1_per_μm_eV": 1.07, "onset_above_band_gap_eV": 0.75, "onset_of_direct_absorption_at_10_per_μm_eV": 1.56, "direct_absorption_at_589_nm_per_μm": 36, "efficiency_of_an_ideal_solar_cell_0.5_μm_thick_by_direct_absorption_percent": 3.7}, "ground_state": {"method": "r²SCAN", "program": "dft", "energy_above_hull_meV_per_atom": 0, "magnetic_order": "none"}, "notes_on_the_results": {"notes": ["Every transition is moved up by 0.28 eV, which makes the least direct gap 1.07 eV, as in HSE06. The band gap in HSE06 is 0.33 eV, and without phonons nothing is absorbed between the two.", "The transition across r²SCAN's least direct gap, at W, is allowed: its Kane energy 2|p|²/m is 5.54 eV, as a mean over polarisations.", "Up to 8 eV, the mean ε₂, smoothed, has peaks of 23 at 2.4 eV and 17 at 4.8 eV.", "Light of 589 nm lies above the direct gap, so the index there is the real part of a complex one, which we haven't tested and which can change fast with the wavelength. The index doesn't rise from 656 nm to 486, where it is 5.42 and 4.22, so it has no Abbe number.", "Sunlight (AM1.5G) offers 68.5 mA/cm² above the band gap of 0.33 eV, of which a film 500 nm thick on a mirror, with no reflection at its front, absorbs 44.6 by direct transitions. With only the radiative loss of a perfect absorber with that gap, a film's efficiency would be 3.7%. With so indirect a gap a real film also absorbs with a phonon's help, as silicon does, and could be far more efficient.", "Spin–orbit coupling, which is left out, narrows the least direct gap by 0.10 eV, and may move the onsets by as much. A solar cell's efficiency could be far from this one."]}, "run_times": {"this_property": ["HSE06 single point with band energies (6 atoms, 7×7×7 k-mesh, bands at 3 k-points): 11 s on 16 vCPUs (AMD EPYC).", "r²SCAN single point with independent-particle optics, 2 runs (6 atoms, 9×9×9 k-mesh): 6 s (1 k-point for the optics, 13 empty bands) and 13 s (20 empty bands) on 4 vCPUs (AMD EPYC).", "Together these used 4.2 vCPU-minutes."]}}